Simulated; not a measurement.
{"series": "A molecule parts over two of the surface's atoms (the etchant: HF; the surface: GaN(10-10), with one F on each top Ga and one H on each top N; the atoms to which its halves are drawn: Ga and NH)", "what_changes": "the proton's relay", "about": "These values are gathered from the members' own records, and the series may have further members that aren't given here. A pair of members is compared in the methods that have both. The methods disagree on it if two put it in opposite orders, each by more than any stated margin, and it's otherwise too close to tell if one is within that margin. Signs are counted likewise. A percentage is null where the mean size is within the margin. Agreement between methods doesn't show that they're right.", "quantities": [{"quantity": "the barrier from the lowest earlier minimum on the surface to the saddle, in eV", "methods_and_checks": ["Plane-wave PAW DFT on slabs in VASP 6.6.1, with no zero-point terms. A learned potential proposed the structures, r²SCAN+rVV10 converged them, and any other method is a single point on those. This sort of step hasn't been checked against measurements. Where 17 saddles from the same search were set against experiments, mostly for small molecules on silicon and metals, r²SCAN+rVV10's energy from the gas was off by 0.38 eV on average (70% of their mean size), and too low in 16. These checks, and any counts of repeated searches, are from calculations in our DFT code, another code. The quickest 26 of 28 steps that were searched afresh in both codes had the same sort of outcome, though in one a search found only a part of the path. Their r²SCAN+rVV10 barriers and other energies differed by a mean 0.018 eV (under 2%), and by at most 0.05 eV but for two reaction energies (0.13 and 0.28 eV), whose searches probably found different products. The other 2 weren't compared. RPBE has no dispersion term, so can put a state that dispersion binds, as it does a large adsorbed molecule, far too high. The methods' agreement is therefore also counted without it."], "members": [{"member": "HF", "note": "Its own record lists a doubt. Its path starts after some of the surface's atoms have changed their bonds, whose barrier wasn't calculated.", "r²SCAN+rVV10": 2.15, "HSE06-D3(BJ)": 2.46, "rev-vdW-DF2": 2.17, "RPBE": 2.44}, {"member": "H₂O", "note": "Only a later part of the step has a saddle."}, {"member": "NH₃", "note": "Its own record lists a doubt. Its path starts with one bond already parted, for which no saddle was located.", "r²SCAN+rVV10": 1.44, "HSE06-D3(BJ)": 1.5, "rev-vdW-DF2": 1.47, "RPBE": 1.63}, {"member": "none", "r²SCAN+rVV10": 1.69, "HSE06-D3(BJ)": 1.86, "rev-vdW-DF2": 1.71, "RPBE": 1.9}], "agreement": {"margin": 0.03, "all methods but RPBE": {"on_each_member's_sign": {"agree": 3, "disagree": 0}, "on_each_pair's_order": {"agree": 3, "disagree": 0}}, "all methods": {"on_each_member's_sign": {"agree": 3, "disagree": 0}, "on_each_pair's_order": {"agree": 3, "disagree": 0}}, "HSE06-D3(BJ) against r²SCAN+rVV10": {"on_each_member's_sign": {"agree": 3, "disagree": 0}, "on_each_pair's_order": {"agree": 3, "disagree": 0}, "mean_difference": 0.18, "mean_absolute_difference_as_percent_of_the_mean_size": 10.2, "mean_absolute_difference_in_changes_between_members_as_percent_of_their_mean_size": 35.2}, "rev-vdW-DF2 against r²SCAN+rVV10": {"on_each_member's_sign": {"agree": 3, "disagree": 0}, "on_each_pair's_order": {"agree": 3, "disagree": 0}, "mean_difference": 0.0233, "mean_absolute_difference_as_percent_of_the_mean_size": 1.3, "mean_absolute_difference_in_changes_between_members_as_percent_of_their_mean_size": 1.4}, "RPBE against r²SCAN+rVV10": {"on_each_member's_sign": {"agree": 3, "disagree": 0}, "on_each_pair's_order": {"agree": 3, "disagree": 0}, "mean_difference": 0.23, "mean_absolute_difference_as_percent_of_the_mean_size": 13.1, "mean_absolute_difference_in_changes_between_members_as_percent_of_their_mean_size": 14.1}}}, {"quantity": "the largest rise on the whole way from the reactants to the products, any desorption included, in eV", "methods_and_checks": ["Plane-wave PAW DFT on slabs in VASP 6.6.1, with no zero-point terms. A learned potential proposed the structures, r²SCAN+rVV10 converged them, and any other method is a single point on those. This sort of step hasn't been checked against measurements. Where 17 saddles from the same search were set against experiments, mostly for small molecules on silicon and metals, r²SCAN+rVV10's energy from the gas was off by 0.38 eV on average (70% of their mean size), and too low in 16. These checks, and any counts of repeated searches, are from calculations in our DFT code, another code. The quickest 26 of 28 steps that were searched afresh in both codes had the same sort of outcome, though in one a search found only a part of the path. Their r²SCAN+rVV10 barriers and other energies differed by a mean 0.018 eV (under 2%), and by at most 0.05 eV but for two reaction energies (0.13 and 0.28 eV), whose searches probably found different products. The other 2 weren't compared. RPBE has no dispersion term, so can put a state that dispersion binds, as it does a large adsorbed molecule, far too high. The methods' agreement is therefore also counted without it."], "members": [{"member": "HF", "note": "Its own record lists a doubt. Its path starts after some of the surface's atoms have changed their bonds, whose barrier wasn't calculated. It includes the relay's own desorption. In r²SCAN+rVV10 its surface after the step lies 0.49 eV above the lowest product found, so a better way to the gas may need up to that much less.", "r²SCAN+rVV10": 2.46, "HSE06-D3(BJ)": 2.63, "rev-vdW-DF2": 2.36, "RPBE": 2.44}, {"member": "H₂O", "note": "Only a later part of the step has a saddle."}, {"member": "NH₃", "note": "Its own record lists a doubt. Its path starts with one bond already parted, for which no saddle was located. It includes the relay's own desorption.", "r²SCAN+rVV10": 2.25, "HSE06-D3(BJ)": 2.11, "rev-vdW-DF2": 2.17, "RPBE": 1.8}, {"member": "none", "r²SCAN+rVV10": 1.69, "HSE06-D3(BJ)": 1.86, "rev-vdW-DF2": 1.71, "RPBE": 1.9}], "agreement": {"margin": 0.03, "all methods but RPBE": {"on_each_member's_sign": {"agree": 3, "disagree": 0}, "on_each_pair's_order": {"agree": 3, "disagree": 0}}, "all methods": {"on_each_member's_sign": {"agree": 3, "disagree": 0}, "on_each_pair's_order": {"agree": 2, "disagree": 1}}, "HSE06-D3(BJ) against r²SCAN+rVV10": {"on_each_member's_sign": {"agree": 3, "disagree": 0}, "on_each_pair's_order": {"agree": 3, "disagree": 0}, "mean_difference": 0.0667, "mean_absolute_difference_as_percent_of_the_mean_size": 7.5, "mean_absolute_difference_in_changes_between_members_as_percent_of_their_mean_size": 40.3}, "rev-vdW-DF2 against r²SCAN+rVV10": {"on_each_member's_sign": {"agree": 3, "disagree": 0}, "on_each_pair's_order": {"agree": 3, "disagree": 0}, "mean_difference": -0.0533, "mean_absolute_difference_as_percent_of_the_mean_size": 3.1, "mean_absolute_difference_in_changes_between_members_as_percent_of_their_mean_size": 15.6}, "RPBE against r²SCAN+rVV10": {"on_each_member's_sign": {"agree": 3, "disagree": 0}, "on_each_pair's_order": {"agree": 2, "disagree": 1}, "mean_difference": -0.0867, "mean_absolute_difference_as_percent_of_the_mean_size": 10.6, "mean_absolute_difference_in_changes_between_members_as_percent_of_their_mean_size": 85.7}}}, {"quantity": "the saddle's energy from the gas, in eV", "methods_and_checks": ["Plane-wave PAW DFT on slabs in VASP 6.6.1, with no zero-point terms. A learned potential proposed the structures, r²SCAN+rVV10 converged them, and any other method is a single point on those. This sort of step hasn't been checked against measurements. Where 17 saddles from the same search were set against experiments, mostly for small molecules on silicon and metals, r²SCAN+rVV10's energy from the gas was off by 0.38 eV on average (70% of their mean size), and too low in 16. These checks, and any counts of repeated searches, are from calculations in our DFT code, another code. The quickest 26 of 28 steps that were searched afresh in both codes had the same sort of outcome, though in one a search found only a part of the path. Their r²SCAN+rVV10 barriers and other energies differed by a mean 0.018 eV (under 2%), and by at most 0.05 eV but for two reaction energies (0.13 and 0.28 eV), whose searches probably found different products. The other 2 weren't compared. RPBE has no dispersion term, so can put a state that dispersion binds, as it does a large adsorbed molecule, far too high. The methods' agreement is therefore also counted without it."], "members": [{"member": "HF", "note": "Its own record lists a doubt. Its path starts after some of the surface's atoms have changed their bonds, whose barrier wasn't calculated.", "r²SCAN+rVV10": 0.9, "HSE06-D3(BJ)": 1.41, "rev-vdW-DF2": 1.15, "RPBE": 2.08}, {"member": "H₂O", "note": "Only a later part of the step has a saddle."}, {"member": "NH₃", "note": "Its own record lists a doubt. Its path starts with one bond already parted, for which no saddle was located.", "r²SCAN+rVV10": -0.09, "HSE06-D3(BJ)": 0.3, "rev-vdW-DF2": 0.19, "RPBE": 1.24}, {"member": "none", "r²SCAN+rVV10": 1.06, "HSE06-D3(BJ)": 1.32, "rev-vdW-DF2": 1.2, "RPBE": 1.7}], "agreement": {"margin": 0.03, "all methods but RPBE": {"on_each_member's_sign": {"agree": 2, "disagree": 1}, "on_each_pair's_order": {"agree": 2, "disagree": 1}}, "all methods": {"on_each_member's_sign": {"agree": 2, "disagree": 1}, "on_each_pair's_order": {"agree": 2, "disagree": 1}}, "HSE06-D3(BJ) against r²SCAN+rVV10": {"on_each_member's_sign": {"agree": 2, "disagree": 1}, "on_each_pair's_order": {"agree": 2, "disagree": 1}, "mean_difference": 0.387, "mean_absolute_difference_as_percent_of_the_mean_size": 56.6, "mean_absolute_difference_in_changes_between_members_as_percent_of_their_mean_size": 21.7}, "rev-vdW-DF2 against r²SCAN+rVV10": {"on_each_member's_sign": {"agree": 2, "disagree": 1}, "on_each_pair's_order": {"agree": 3, "disagree": 0}, "mean_difference": 0.223, "mean_absolute_difference_as_percent_of_the_mean_size": 32.7, "mean_absolute_difference_in_changes_between_members_as_percent_of_their_mean_size": 12.2}, "RPBE against r²SCAN+rVV10": {"on_each_member's_sign": {"agree": 2, "disagree": 1}, "on_each_pair's_order": {"agree": 2, "disagree": 1}, "mean_difference": 1.05, "mean_absolute_difference_as_percent_of_the_mean_size": 153.7, "mean_absolute_difference_in_changes_between_members_as_percent_of_their_mean_size": 60.0}}}, {"quantity": "the adsorption energy, in eV", "methods_and_checks": ["Plane-wave PAW DFT on slabs in VASP 6.6.1, with no zero-point terms. A learned potential proposed the structures, r²SCAN+rVV10 converged them, and any other method is a single point on those. This sort of step hasn't been checked against measurements. Where 17 saddles from the same search were set against experiments, mostly for small molecules on silicon and metals, r²SCAN+rVV10's energy from the gas was off by 0.38 eV on average (70% of their mean size), and too low in 16. These checks, and any counts of repeated searches, are from calculations in our DFT code, another code. The quickest 26 of 28 steps that were searched afresh in both codes had the same sort of outcome, though in one a search found only a part of the path. Their r²SCAN+rVV10 barriers and other energies differed by a mean 0.018 eV (under 2%), and by at most 0.05 eV but for two reaction energies (0.13 and 0.28 eV), whose searches probably found different products. The other 2 weren't compared. RPBE has no dispersion term, so can put a state that dispersion binds, as it does a large adsorbed molecule, far too high. The methods' agreement is therefore also counted without it."], "members": [{"member": "HF", "note": "Its own record lists a doubt. Its path starts after some of the surface's atoms have changed their bonds, whose barrier wasn't calculated.", "r²SCAN+rVV10": -1.25, "HSE06-D3(BJ)": -1.05, "rev-vdW-DF2": -1.01, "RPBE": -0.35}, {"member": "H₂O", "note": "Its own record lists a doubt. Its path starts with one bond already parted, for which no saddle was located.", "r²SCAN+rVV10": -1.41, "HSE06-D3(BJ)": -1.26, "rev-vdW-DF2": -1.23, "RPBE": -0.63}, {"member": "none", "r²SCAN+rVV10": -0.63, "HSE06-D3(BJ)": -0.54, "rev-vdW-DF2": -0.51, "RPBE": -0.2}], "agreement": {"margin": 0.03, "all methods but RPBE": {"on_each_member's_sign": {"agree": 3, "disagree": 0}, "on_each_pair's_order": {"agree": 3, "disagree": 0}}, "all methods": {"on_each_member's_sign": {"agree": 3, "disagree": 0}, "on_each_pair's_order": {"agree": 3, "disagree": 0}}, "HSE06-D3(BJ) against r²SCAN+rVV10": {"on_each_member's_sign": {"agree": 3, "disagree": 0}, "on_each_pair's_order": {"agree": 3, "disagree": 0}, "mean_difference": 0.147, "mean_absolute_difference_as_percent_of_the_mean_size": 13.4, "mean_absolute_difference_in_changes_between_members_as_percent_of_their_mean_size": 14.1}, "rev-vdW-DF2 against r²SCAN+rVV10": {"on_each_member's_sign": {"agree": 3, "disagree": 0}, "on_each_pair's_order": {"agree": 3, "disagree": 0}, "mean_difference": 0.18, "mean_absolute_difference_as_percent_of_the_mean_size": 16.4, "mean_absolute_difference_in_changes_between_members_as_percent_of_their_mean_size": 15.4}, "RPBE against r²SCAN+rVV10": {"on_each_member's_sign": {"agree": 3, "disagree": 0}, "on_each_pair's_order": {"agree": 3, "disagree": 0}, "mean_difference": 0.703, "mean_absolute_difference_as_percent_of_the_mean_size": 64.1, "mean_absolute_difference_in_changes_between_members_as_percent_of_their_mean_size": 60.3}}}, {"quantity": "the reaction energy, in eV", "methods_and_checks": ["Plane-wave PAW DFT on slabs in VASP 6.6.1, with no zero-point terms. A learned potential proposed the structures, r²SCAN+rVV10 converged them, and any other method is a single point on those. This sort of step hasn't been checked against measurements. Where 17 saddles from the same search were set against experiments, mostly for small molecules on silicon and metals, r²SCAN+rVV10's energy from the gas was off by 0.38 eV on average (70% of their mean size), and too low in 16. These checks, and any counts of repeated searches, are from calculations in our DFT code, another code. The quickest 26 of 28 steps that were searched afresh in both codes had the same sort of outcome, though in one a search found only a part of the path. Their r²SCAN+rVV10 barriers and other energies differed by a mean 0.018 eV (under 2%), and by at most 0.05 eV but for two reaction energies (0.13 and 0.28 eV), whose searches probably found different products. The other 2 weren't compared. RPBE has no dispersion term, so can put a state that dispersion binds, as it does a large adsorbed molecule, far too high. The methods' agreement is therefore also counted without it. A relay comes back unchanged, so it can't change this energy. Any differences here only show which forms of the surface and the product each case's search found."]}]}